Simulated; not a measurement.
{"formula": "BiSn5Se6", "space_group": "C2/m", "property": "Mössbauer parameters", "of": {"nucleus": "119Sn"}, "method": {"name": "r²SCAN+rVV10", "program": "dft", "known_error": "In our tests its isomer shifts missed 27 measured ones by 0.12 mm/s on average, and its splittings were typically a quarter off, and too large for tin(II)."}, "notes": ["The parameters are for atoms at rest. Velocities are for the γ ray of 23.87 keV. The splitting has the sign of eQVzz, for the excited level's tabulated quadrupole moment Q of −132 mb (Stone, IAEA, INDC(NDS)-0833, 2021). A site's number counts its element's sites in the structure's order.", "The isomer shift is against CaSnO₃ or SnO₂, from the density at the nucleus by a straight line that is fitted to the measured shifts of 27 sites. How well it ranks similar crystals hasn't been tested.", "Spin–orbit coupling is left out, which can move the gradients at and beside Bi and Sn. In our tests it moved some heavy elements' by next to nothing, and Bi's in Bi₂Se₃ by over half."], "structure": {"cell": {"a": 7.133, "b": 12.565, "c": 7.647, "beta": 109.08}, "sites": [["Bi", "2a", 0, 0, 0], ["Sn", "2d", 0, 0.5, 0.5], ["Sn", "4g", 0, 0.333, 0], ["Sn", "4h", 0, 0.1651, 0.5], ["Se", "4i", 0.2464, 0, 0.7453], ["Se", "8j", 0.2477, 0.1659, 0.2487]], "relaxed_in": "r²SCAN+rVV10", "starting_structure": "a calculated one from the Alexandria database"}, "values": {"sites": {"Sn1": {"isomer_shift_mm_per_s": 3.61, "quadrupole_splitting_mm_per_s": 0.33, "Vzz_1e21_V_per_m2": -3.88, "asymmetry": 0.48, "Vzz_axis": "at 15° to its shortest bond (to Se)"}, "Sn2": {"isomer_shift_mm_per_s": 3.67, "quadrupole_splitting_mm_per_s": -0.13, "Vzz_1e21_V_per_m2": 1.56, "asymmetry": 0.27, "Vzz_axis": "at 54° to its shortest bond (to Se)"}, "Sn3": {"isomer_shift_mm_per_s": 3.62, "quadrupole_splitting_mm_per_s": -0.21, "Vzz_1e21_V_per_m2": 2.44, "asymmetry": 0.49, "Vzz_axis": "at 58° to its shortest bond (to Se)"}}, "mean_isomer_shift_mm_per_s": 3.64}, "ground_state": {"method": "r²SCAN+rVV10", "program": "dft", "energy_above_hull_meV_per_atom": 83, "magnetic_order": "none"}, "notes_on_the_results": {"notes": ["At Sn1, a coarser mesh of k-points changes the quadrupole splitting by 0.04 mm/s.", "At Sn2, a coarser mesh of k-points changes the quadrupole splitting by 0.02 mm/s.", "At Sn3, a coarser mesh of k-points changes the quadrupole splitting by 0.03 mm/s.", "By Löwdin's projections, Sn1's valence shell holds 1.87 s and 1.80 p electrons, of which the p orbital along the axis of Vzz holds 0.62 electrons, and the two across it 0.59 each on average; Sn2's valence shell holds 1.89 s and 1.78 p electrons, of which the p orbital along the axis of Vzz holds 0.58 electrons, and the two across it 0.60 each on average; Sn3's valence shell holds 1.87 s and 1.80 p electrons, of which the p orbital along the axis of Vzz holds 0.58 electrons, and the two across it 0.61 each on average. These counts move charge from anions to cations, so they compare only between sites with like neighbours, and to about 0.03 electron. In our tests an imbalance of under 0.2 electron followed the gradient poorly. In a few test crystals an s electron was worth about +3.6 mm/s of shift, and a p electron −0.4."]}, "run_times": {"this_property": ["r²SCAN+rVV10 single point with electric field gradients, 2 runs (12 atoms): 18 s (648 k-points) and 27 s (294 k-points) on 16 vCPUs.", "r²SCAN+rVV10 single point (12 atoms, 294 k-points): 15 s on 16 vCPUs (AMD EPYC).", "Together these used 16 vCPU-minutes."]}}